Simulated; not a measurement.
{"formula": "LaRuIn", "space_group": "Pnma", "property": "Bader charges", "method": {"name": "r²SCAN, with Bader's analysis of the density", "program": "our DFT code", "known_error": "In our tests on over 100 crystals, our DFT code's and VASP's mean charges of an element differed by 0.01 e in the median, and by about 0.3 e at most, in perchlorates, where our DFT code's match a calculation with all the electrons."}, "notes": ["A Bader charge is not an oxidation state: in a salt it's usually smaller, and in an alloy it also counts how the atoms share the space.", "Our own script averages the atoms' charges, and gives any maximum of the density on a bond between two like atoms of a non-metal or metalloid to those atoms.", "Electrons between the atoms, as in an electride, count as an atom's unless the density has a maximum there."], "structure": {"cell": {"a": 7.457, "b": 4.067, "c": 9.067}, "sites": [["La", "4c", 0.0177, 0.25, 0.187], ["Ru", "4c", 0.267, 0.25, 0.8472], ["In", "4c", 0.1476, 0.25, 0.5507]], "relaxed_in": "r²SCAN", "starting_structure": "a calculated one from the Alexandria database"}, "values": {"mean_charges_e": {"La": 1.26, "Ru": -1.21, "In": -0.05}, "mean_basin_volumes_Å3": {"La": 22.3, "Ru": 24.3, "In": 22.2}}, "ground_state": {"method": "r²SCAN", "program": "our DFT code", "energy_above_hull_meV_per_atom": 70, "magnetic_order": "none"}, "run_times": {"this_property": ["Our DFT code, r²SCAN single point with Bader charges (12 atoms, 320 k-points): 25 s on 16 vCPUs (Intel Xeon)."]}}